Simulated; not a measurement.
{"formula": "Mn2P5O15", "space_group": "P2/c", "property": "relaxed structure and formation energy", "method": {"name": "r²SCAN+U (U = 1.7 eV on Mn)", "program": "dft", "known_error": "On oxides and halides with a U in our tests, it missed measured formation enthalpies by 0.03 eV per atom and volumes by 1% on average. Its competing phases and elements may have used any of our builds. Put on one zero, their energies agreed within 0.13 meV per atom in nine of ten, but about one magnetic run in fifty ended in another state."}, "notes": ["The hull is built from a list of measured and predicted phases of these elements, in the same method. Most of those were relaxed by a learned potential and then loosely by DFT, which in a few left the potential's cell as it was.", "The energies of the metals with a U, and of O₂, F₂ and Cl₂, each have a shift that is fitted to measured formation enthalpies.", "The states at the Fermi level are averaged over about 0.1 eV.", "A label such as P1 counts that element's sites, in the structure's order.", "The formation energy is relative to Mn's fitted energy, black P (measured enthalpies usually start from red P or else from white P, which lies higher) and O₂'s fitted energy.", "r²SCAN+U can choose the wrong magnetic order, or give one to a crystal that really has none."], "caution": "Some of these results are doubtful; see the notes after them.", "structure": {"cell": {"a": 5.326, "b": 8.012, "c": 13.317, "beta": 105.34}, "sites": [["Mn", "4g", 0.0862, 0.2141, 0.4721], ["P", "2e", 0, 0.4298, 0.25], ["P", "4g", 0.3441, 0.3279, 0.8907], ["P", "4g", 0.5069, -0.0121, 0.8598], ["O", "2f", 0.5, 0.0897, 0.25], ["O", "4g", 0.0626, 0.3366, 0.1628], ["O", "4g", 0.1464, 0.312, 0.9507], ["O", "4g", 0.2408, 0.4476, 0.7932], ["O", "4g", 0.2122, 0.0217, 0.5835], ["O", "4g", 0.3458, 0.1541, 0.828], ["O", "4g", 0.368, 0.1303, 0.4119], ["O", "4g", 0.3827, 0.3722, 0.5575]], "relaxed_in": "r²SCAN+U (U = 1.7 eV on Mn)", "before_relaxation": {"source": "a calculated one from the Materials Project", "space_group": "P2/c", "cell": {"a": 5.404, "b": 8.551, "c": 13.635, "beta": 108.6}, "sites": [["Mn", "4g", 0.0949, 0.2182, 0.4547], ["P", "2e", 0, 0.4417, 0.25], ["P", "4g", 0.3054, 0.3255, 0.9081], ["P", "4g", 0.4654, 0.009, 0.86], ["O", "2f", 0.5, 0.0018, 0.25], ["O", "4g", 0.0944, 0.3548, 0.1722], ["O", "4g", 0.0992, 0.3241, 0.9596], ["O", "4g", 0.2322, 0.4408, 0.81], ["O", "4g", 0.2659, 0.029, 0.5606], ["O", "4g", 0.2837, 0.1588, 0.8486], ["O", "4g", 0.3046, 0.1319, 0.3683], ["O", "4g", 0.4148, 0.355, 0.5312]]}}, "values": {"formation_energy_eV_per_atom": -2.348, "energy_above_hull_meV_per_atom": 32, "band_gap_eV": 0.0, "states_at_fermi_level_per_eV_per_atom": 0.13, "unenhanced_sommerfeld_coefficient_mJ_per_K2_per_mol_of_atoms": 0.31, "density_g_per_cm3": 3.06, "volume_Å3_per_atom": 12.46, "magnetic_order": "ferromagnetic", "kind_of_order_is_decided_in_this_method": false, "net_moment_μB_per_formula_unit": 9.0, "dimensions_of_bonding": 3, "is_polar": false, "nearest_neighbours_Å": {"P–O": 1.48, "Mn–O": 1.97}, "neighbours": {"Mn": "6 O (5 at 1.97 to 2.12 and 1 at 2.45 Å) [MnO₆ octahedron, uneven bonds, angles 73 to 104°]", "P1, P2 and P3": "4 O at 1.48 to 1.63 Å", "O1, O4 and O6": "2 P at 1.58 to 1.63 Å (131 to 137° apart)", "O2, O3, O7 and O8": "1 P at 1.48 to 1.49 Å and 1 Mn at 1.97 to 2.11 Å (P–O–Mn 128 to 161°)", "O5": "1 P at 1.51 Å and 2 Mn at 2.12 and 2.45 Å"}, "shortest_distances_of_other_pairs_Å": {"Mn–Mn": 3.68}, "lowest_mixture_of_other_formulas": [{"formula": "MnP3O9", "space_group": "Pccn", "share_of_atoms": 0.591, "formation_energy_eV_per_atom": -2.347, "structure_is_from": "the Materials Project"}, {"formula": "MnP2O6", "space_group": "C2/c", "share_of_atoms": 0.409, "formation_energy_eV_per_atom": -2.427}], "energy_above_that_mixture_meV_per_atom": 32}, "notes_on_the_results": {"notes": ["DFT reaches this structure both by itself and after a learned potential has taken the relaxation's first steps. No distortion of lower symmetry was looked for, except any that an order of spins or orbitals brings, so the crystal may be unstable against one.", "The crystal's relaxation moved far from the starting structure.", "Through its 6 O, Mn shares an edge with 1 Mn, and corners with 6 P. Through their 4 O, P1 and P2 each share corners with 2 Mn and 2 P (P–O–P 131 to 137°). Through its 4 O, P3 shares corners with 3 Mn and 2 P (P–O–P 131 to 134°).", "No other structure of this formula was found to lie lower.", "The magnetic order is undecided, since the lowest states are too close to rank with confidence.", "Occupations of the d shells' natural orbitals, out of 1 for each spin, with U = 1.7 eV on Mn: Mn, majority 1.00 × 2, 0.99 × 2, 0.68 and minority 0.13, 0.09, 0.05, 0.04, 0.03.", "The electrons with a U may settle in several states, and this is the lowest that a search found in this cell.", "Any gap is under 0.05 eV. Its Fermi level lies about 0.3 eV above a gap of about 0.5 eV, with 2 electrons between them for every 44 atoms, and about 0.2 eV below a gap of about 3.8 eV, with 2 holes between them for every 44 atoms. A functional without exact exchange, or a high symmetry, can spread out a carrier that the real crystal traps.", "The crystal comes out as a metal with its U, which suits insulators: a U favours moments, and an order of charges or orbitals that would open a gap can be missed."]}, "run_times": {"relaxation_and_ground_state": ["The learned potential PET-OMat, first guess at the structure, which DFT may not use (44 atoms): 14 s on 4 vCPUs (AMD EPYC).", "r²SCAN+U single point, 4 runs (44 atoms, spin-polarised): from 24 s (12 k-points, light settings) to 72 s (24 k-points) on 4 vCPUs, summing to 2.9 min.", "r²SCAN+U single point, 3 runs (spin-polarised): from 35 s (44 atoms, 24 k-points) to 2.1 min (88 atoms, 84 k-points) on 16 vCPUs (Intel Xeon), summing to 4.5 min.", "r²SCAN+U search for the lowest filling of the orbitals, 3 runs (44 atoms, 6 k-points, spin-polarised, light settings): 23 s to 3.6 min each on 4 vCPUs, summing to 5.2 min.", "r²SCAN+U relaxation (44 atoms, 72 k-points, spin-polarised, 8 steps): 65 s on 16 vCPUs (AMD EPYC).", "r²SCAN+U relaxation, 2 runs (44 atoms, 30 k-points, spin-polarised): 4 s (2 steps) and 6 s (9 steps) on one H100 GPU.", "r²SCAN+U single point, 18 runs (spin-polarised, light settings): from 24 s to 54 s (both of those: 44 atoms, 48 k-points) on 16 vCPUs (AMD EPYC), summing to 11 min.", "r²SCAN+U single point (44 atoms, 12 k-points, spin-polarised, light settings): 35 s on 4 vCPUs (Intel Xeon Platinum 8488C).", "r²SCAN+U single point with band energies, 2 runs (44 atoms, 168 k-points, spin-polarised): 61 s (bands at 25 k-points) and 2.6 min (bands at 148 k-points) on 16 vCPUs.", "Together these used 5.9 vCPU-hours and 10 s of an H100."]}}